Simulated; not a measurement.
{"formula": "BaPd2As2", "space_group": "I4/mmm", "property": "relaxed structure and ground state", "method": {"name": "PBE", "program": "dft", "in_general": "The crystal is relaxed with density functional theory in a plane-wave PAW code, using PBE, a GGA functional, with spin. DFT starts from a learned potential's guess (PET-MAD or PET-OMat) where that lies near the starting structure, and from the starting structure too where the guess goes far. A few collinear magnetic orders are tried wherever a moment survives, and the relaxation keeps the starting symmetry unless such an order lowers it. All this is at 0 K, for perfectly ordered crystals, without zero-point energy, spin–orbit coupling, a Hubbard U or long-range dispersion forces."}, "values": {"volume_Å3_per_atom": 21.7, "density_g_per_cm3": 7.65, "formation_energy_eV_per_atom": -0.761, "band_gap_eV": 0.0, "magnetic_order": "none"}, "structure": {"cell": {"a": 4.527, "c": 10.592}, "sites": [["Ba", "2a", 0, 0, 0], ["Pd", "4d", 0, 0.5, 0.25], ["As", "4e", 0, 0, 0.3692]], "relaxed_in": "PBE", "starting_structure": "a calculated one from the Materials Project", "before_relaxation": {"space_group": "I4/mmm", "cell": {"a": 4.531, "c": 10.696}, "sites": [["Ba", "2a", 0, 0, 0], ["Pd", "4d", 0, 0.5, 0.25], ["As", "4e", 0, 0, 0.3681]]}}, "notes_on_the_results": {"notes": ["Relaxed BaPd₂As₂: space group I4/mmm, 5 atoms in the primitive cell, 21.70 Å³ per atom, 7.65 g/cm³", "Neighbours: Ba has 8 Pd at 3.48 Å and 8 As at 3.49 Å [2 more As at 3.91 Å]. Pd has 4 As at 2.59 Å, 4 Pd at 3.20 Å and 4 Ba at 3.48 Å [PdAs₄ tetrahedron, angles 104 to 122°]. As has 4 Pd at 2.59 Å, 1 As at 2.77 Å and 4 Ba at 3.49 Å.", "Formation energy: −0.761 eV per atom, from bcc Ba (space group Im-3m), fcc Pd (space group Fm-3m) and grey As (space group R-3m).", "Magnetism: no moments. No lower state came from starting with parallel spins.", "Band gap (PBE): none, so it is a metal. The density of states at the Fermi level, averaged over about 0.1 eV, is 0.45 per eV per atom."]}, "run_times": {"this_calculation": ["The learned potential PET-MAD, first guess at the structure, which DFT may not use (5 atoms): 16 s on 4 vCPUs (Intel Xeon).", "PBE single point, 5 runs (5 atoms): from 4 s (288 k-points, light settings) to 10 s (288 k-points, spin-polarised, light settings) on 4 vCPUs, summing to 31 s.", "PBE relaxation, 2 runs (5 atoms): 12 s (400 k-points, 5 steps) and 20 s (864 k-points, 4 steps) on 4 vCPUs (Intel Xeon).", "PBE single point with band energies (5 atoms, 400 k-points, bands at 199 k-points): 37 s on 4 vCPUs (Intel Xeon).", "Together these used 7.7 vCPU-minutes."]}}